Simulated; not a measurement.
{"material": "amorphous As₃₄Ag₂₁Se₂₃S₂₂", "family": "selector and phase-change alloys", "design": {"base": "As", "second": "S", "second_percent": 22, "third": "Ag", "third_percent": 21, "fourth": "Se", "fourth_percent": 23}, "nominal_atomic_percent": {"Ag": 21.0, "As": 34.0, "S": 22.0, "Se": 23.0}, "method": "One cell of this glass, which learned potentials quenched from the melt and DFT then relaxed. One cell's values scatter about the glass's. The melts were cooled under a load, which was chosen to bring six trial glasses near their measured densities. So fast a quench leaves more disorder than a real glass has, and the composition may really crystallise or unmix. VASP then calculated the cells in r²SCAN+rVV10 at one k-point, without spin. A cell counts as relaxed if no force is over 0.15 eV/Å. A learned potential proposes how the ions follow a strain or a field, and directions in which it slides are pinned. That can leave one cell's modulus a fifth too high. The moduli are Voigt's averages, an upper bound. Neighbours are counted within 0.4 Å of the sum of their covalent radii but not across four-membered rings, and their means are over the atoms. The mean bond length averages each kind of bond's median. The formation energy is from the elements' crystals and molecules, whose runs had their own cutoff and k-meshes, with no correction. The electrons' responses are plain r²SCAN's. The spectrum is of independent electrons on a finer mesh, with the empty bands raised by HSE06's shift. Tauc's line is fitted where α is 100,000 to 400,000 per cm. The index is at 1550 nm, from that spectrum alone. The index leaves out the defects' absorption, below the Tauc gap or under 0.25 eV in r²SCAN. A nearly gapless cell's index can be a fifth from the others'.", "check_against_measurements": {"summary": "Against measurements on chalcogenide films and glasses, this method's mean error, and its root-mean-square error in a change, were: density 3% low and 4% (32 cases, and 1 with no value); Young's modulus 14% low and 20% (32 cases); index 7% high and 11% (18 cases); dielectric constant κ 4% high and 24% (8 cases, and 2 with no value); Tauc gap 22% low and 29% (27 cases). Over amorphous materials of all sorts, they were 1% high and 2% for 50 bond lengths, and 1% high and 13% for 53 coordination numbers. Between like materials the Tauc gap did no better than predicting no change. There were too few cases to judge dielectric constant κ. No formation energy or thermal conductivity was compared.", "properties": {"density": {"bar": "met", "least_change_taken_as_resolved": "10%"}, "Young's modulus": {"bar": "missed, with an error in a change of 20%, against a bar of 13% and 44% for predicting no change", "least_change_taken_as_resolved": "22%"}, "refractive index": {"bar": "missed, with an error in a change of 11%, against a bar of 3.5% and 22% for predicting no change", "least_change_taken_as_resolved": "13%"}, "mean bond length": {"bar": "missed, with an error in a change of 2.7% among films, against a bar of 2% and 22% for predicting no change", "least_change_taken_as_resolved": "4%"}, "mean coordination number": {"bar": "missed, with an error in a change of 13% (15% among films), against a bar of 10% and 69% for predicting no change", "least_change_taken_as_resolved": "17%"}}, "failed": {"Tauc gap, between like materials": "an error in a change of 29%, against a bar of 9% and 24% for predicting no change"}}, "atoms_in_the_cell": {"Ag": 21, "As": 33, "S": 22, "Se": 23}, "density_g_per_cm3": 5.188, "youngs_modulus_gpa": 28.93, "mean_coordination": 3.515, "mean_bond_length_angstrom": 2.546, "formation_energy_ev_per_atom": -0.033, "refractive_index": 3.661, "tauc_gap_ev": 0.983, "bulk_modulus_gpa": 27.624, "shear_modulus_gpa": 10.913, "hse06_gap_between_levels_at_gamma_ev": 0.415, "failures": ["It gave no response to a field. Its gap in r²SCAN is under 0.25 eV, which is too narrow for a finite field."], "structure_from_the_learned_potential": {"cubic_cell_side_angstrom": 13.15, "positions_angstrom": {"Ag": [[8.119, 4.657, 11.588], [5.552, 6.742, 3.127], [1.929, 8.399, 2.86], [3.183, 6.631, 0.147], [11.754, 4.978, 0.14], [6.434, 5.7, 8.21], [8.629, 10.6, 6.04], [4.821, 3.943, 3.611], [9.529, 1.514, 12.893], [3.695, 4.178, 11.441], [1.991, 3.418, 3.276], [6.677, 3.008, 7.601], [10.783, 10.515, 8.23], [12.512, 11.541, 11.621], [13.025, 12.761, 5.321], [8.361, 8.395, 0.485], [5.811, 6.316, 11.592], [5.452, 11.966, 5.041], [11.427, 12.499, 0.991], [3.587, 9.546, 0.823], [6.002, 4.82, 0.895]], "As": [[9.915, 2.527, 5.731], [7.993, 10.947, 8.592], [11.169, 9.538, 2.615], [3.768, 9.808, 7.31], [8.496, 11.559, 2.399], [5.923, 12.443, 8.832], [3.207, 0.57, 7.756], [12.937, 7.587, 8.546], [8.69, 12.238, 12.064], [0.137, 12.588, 9.35], [12.962, 8.08, 12.624], [12.632, 4.433, 10.914], [0.58, 2.138, 0.075], [12.616, 1.696, 8.485], [7.298, 1.461, 2.452], [4.454, 1.463, 0.559], [8.836, 4.688, 3.621], [2.687, 3.734, 8.002], [8.447, 1.48, 9.287], [6.544, 8.743, 6.041], [9.57, 12.388, 9.781], [7.78, 8.979, 10.178], [10.332, 6.634, 10.388], [1.235, 12.279, 2.122], [0.651, 6.587, 10.714], [1.334, 1.955, 6.867], [3.44, 6.42, 6.115], [10.842, 6.0, 5.948], [10.28, 3.599, 1.84], [3.853, 9.24, 10.959], [12.421, 3.828, 3.238], [12.162, 9.07, 4.819], [6.783, 10.575, 12.619]], "S": [[12.063, 0.941, 12.384], [11.459, 1.863, 2.756], [7.321, 2.55, 0.525], [1.623, 5.505, 7.071], [6.566, 0.704, 10.445], [11.455, 8.653, 9.994], [8.891, 9.307, 2.833], [8.632, 7.247, 8.996], [6.34, 11.452, 1.477], [11.738, 5.727, 8.029], [7.888, 5.998, 2.164], [7.201, 3.125, 4.063], [2.795, 6.442, 10.61], [2.733, 10.801, 2.825], [9.603, 2.742, 10.655], [11.888, 3.798, 5.494], [2.516, 9.788, 9.191], [7.881, 12.263, 4.424], [2.321, 13.043, 9.673], [9.559, 6.519, 12.488], [9.089, 3.868, 7.224], [4.859, 11.286, 11.608]], "Se": [[2.323, 0.257, 0.104], [5.984, 4.111, 10.212], [4.893, 1.047, 2.92], [5.606, 8.228, 9.486], [12.698, 6.734, 4.563], [5.529, 7.798, 0.521], [10.33, 8.671, 6.28], [1.264, 9.922, 12.434], [1.641, 0.818, 3.788], [2.234, 8.593, 5.92], [6.895, 6.481, 5.786], [11.295, 11.785, 3.444], [11.039, 0.698, 6.921], [1.348, 2.926, 11.062], [3.038, 5.936, 3.767], [5.528, 9.338, 4.085], [10.206, 10.461, 12.615], [4.412, 3.542, 6.373], [6.676, 0.435, 6.903], [0.043, 11.168, 7.463], [0.758, 6.653, 1.155], [3.064, 11.87, 6.117], [3.562, 3.657, 0.926]]}}, "structure_relaxed_by_dft": {"cubic_cell_side_angstrom": 13.245, "positions_angstrom": {"Ag": [[8.167, 4.656, 11.528], [5.193, 6.939, 2.932], [1.57, 8.726, 2.257], [3.349, 6.815, 0.417], [11.347, 4.63, 12.942], [6.285, 5.648, 8.383], [8.705, 10.642, 6.152], [4.63, 3.76, 3.8], [9.548, 1.544, 12.973], [3.598, 4.339, 11.671], [1.86, 3.357, 3.085], [6.864, 3.043, 7.693], [10.96, 10.703, 8.315], [12.473, 11.381, 11.393], [13.06, 12.766, 5.286], [8.516, 8.249, 0.715], [5.817, 6.245, 11.663], [5.639, 11.991, 5.16], [12.083, 12.46, 0.942], [4.132, 9.775, 1.47], [5.893, 4.8, 1.024]], "As": [[9.995, 2.638, 5.793], [8.064, 10.992, 8.678], [11.344, 9.631, 2.631], [3.861, 9.879, 7.413], [8.596, 11.544, 2.44], [5.987, 12.542, 8.853], [3.323, 0.582, 7.864], [13.063, 7.706, 8.584], [8.775, 12.292, 12.288], [0.184, 12.739, 9.372], [13.094, 8.069, 12.621], [12.723, 4.436, 10.737], [13.137, 2.634, 13.213], [12.77, 1.75, 8.437], [7.463, 1.597, 2.589], [4.57, 1.395, 0.626], [8.679, 4.896, 3.798], [2.697, 3.78, 8.163], [8.581, 1.374, 9.334], [6.654, 8.73, 6.136], [9.627, 12.367, 9.975], [7.848, 8.964, 10.201], [10.409, 6.678, 10.359], [1.332, 12.476, 1.98], [0.694, 6.642, 10.708], [1.477, 1.992, 6.884], [3.415, 6.489, 6.205], [10.964, 6.198, 5.947], [10.234, 3.867, 1.991], [3.937, 9.287, 11.095], [12.427, 3.879, 3.229], [12.383, 9.212, 4.845], [6.919, 10.567, 12.68]], "S": [[11.96, 0.937, 12.458], [11.338, 1.992, 2.67], [7.485, 2.656, 0.662], [1.604, 5.531, 7.193], [6.66, 0.709, 10.46], [11.527, 8.731, 10.027], [9.054, 9.315, 2.929], [8.711, 7.27, 8.96], [6.373, 11.391, 1.491], [11.792, 5.883, 8.043], [7.657, 6.099, 2.268], [7.128, 3.26, 4.185], [2.834, 6.494, 10.647], [2.492, 10.811, 3.014], [9.657, 2.721, 10.693], [11.988, 3.888, 5.477], [2.609, 9.861, 9.293], [8.017, 12.28, 4.478], [2.364, 13.148, 9.753], [9.582, 6.529, 12.461], [9.218, 3.974, 7.303], [5.076, 11.305, 11.542]], "Se": [[2.607, 0.097, 0.141], [5.937, 4.017, 10.371], [5.04, 1.024, 2.993], [5.66, 8.182, 9.559], [12.907, 6.839, 4.662], [5.645, 7.944, 0.353], [10.552, 8.823, 6.332], [1.255, 9.977, 12.422], [1.546, 0.806, 3.766], [2.346, 8.688, 5.944], [6.763, 6.45, 5.937], [11.334, 11.904, 3.354], [11.168, 0.742, 6.903], [1.257, 2.943, 11.243], [3.006, 5.842, 3.9], [5.642, 9.382, 4.184], [10.386, 10.604, 12.861], [4.532, 3.633, 6.619], [6.74, 0.498, 6.92], [0.126, 11.288, 7.5], [0.859, 6.626, 1.032], [3.234, 11.977, 6.198], [3.578, 3.579, 0.964]]}}, "run_times": ["melt and quench on the learned potential PET-MAD-S 1.6 (with VASP's single points, to correct its pressure), 6 runs (99 to 101 atoms): 3,956 to 4,280 s each on 4 vCPUs (AMD EPYC, Intel Xeon).", "r²SCAN+rVV10 relaxation in VASP, 6 runs (99 to 101 atoms): 509 to 2,115 s each on 16 vCPUs (AMD EPYC, Intel Xeon).", "a step, with no result, 4 runs: 83 to 141 s each on 16 vCPUs (AMD EPYC, Intel Xeon).", "r²SCAN+rVV10 elastic constants in VASP, 6 runs (99 to 101 atoms): 745 to 1,544 s each on 16 vCPUs (AMD EPYC, Intel Xeon).", "HSE06 levels in VASP, 4 runs (99 to 101 atoms): 277 to 334 s each on 16 vCPUs (AMD EPYC).", "r²SCAN optical spectrum in VASP, 4 runs (99 to 101 atoms): 554 to 976 s each on 16 vCPUs (AMD EPYC)."]}